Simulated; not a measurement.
{"material": "amorphous SiO₂/largely crystalline HfO₂ with an oxide layer of Ra", "family": "dipole layers between amorphous silica and largely crystalline hafnia", "design": {"dopant": "Ra", "codopant": null, "share": 50}, "added_cations_1e14_per_cm2": {"Ra": 7.26}, "method": "Learned potentials made this structure. NEP89 quenched the two films, and PET-MAD relaxed them, and then, with every mass set to 25 u, melted the middle of the stack at 5000 K, held it at 3200 K for 4.5 ps, cooled it to 1400 K in 9 ps and then to 100 K, and relaxed it. r²SCAN at 500 eV (PAW, Γ point, dipole correction) then relaxed it for up to 12 steps, towards 0.12 eV/Å. Atoms tagged 0 stayed where the potentials put them, and those tagged 2 moved as one body. The undoped stacks' and crystalline oxides' values were calculated beforehand in the DFT code, with the same PAW files. A threshold shift is the vacuum step of a blank, which is the same stack with a layer of HfO₂, less this stack's.", "check_against_measurements": "This method missed its check: for six elements, differences between mean shifts were 0.32 V off, where 0.25 was allowed and predicting no change gives 0.44. That supports a large change's direction, and not its size. The other quantities are unchecked. No measured shift was compared for Ra.", "limits": "There is no silicon channel, gate metal or fixed charge, and the layer was put at the interface by hand. The potentials have no explicit long-range electrostatics. PET-MAD's energies favour large dipoles more than r²SCAN's do, so it probably exaggerates differences between layers. The slab's free faces can set its gap. The melt's height is fixed by an assumed volume for each oxide, which the added thickness mostly repeats.", "note": "This is one small glass. Its step scatters from glass to glass by 0.6 to 1.2 V, depending on the layer, so only the mean of many is a prediction. A state's shares are as the DFT code divides it among the atoms, and another division would give other shares.", "zero_of_the_shifts": "The blank only adds HfO₂ to HfO₂, which should shift nothing, yet its vacuum step lies 0.26 ± 0.05 V from that of the stack with no layer, for an unknown cause. So the zero of these shifts is unsure by about that much, and those from the blank were mostly more negative than the measured ones.", "threshold_shift_of_all_cells_V": {"mean": -1.057, "standard_error": 0.083, "cells": 127, "mean_from_the_stack_with_no_layer": -0.793}, "r2SCAN": {"vacuum_step_hafnia_less_silica_eV": -0.674, "slab_gap_eV": 3.753, "highest_filled_state_shares": {"Si": 0.01, "O": 0.93, "Hf": 0.02, "Ra": 0.04}, "lowest_empty_state_shares": {"Si": 0.03, "O": 0.58, "Hf": 0.06, "Ra": 0.32}, "threshold_shift_V": -0.719, "largest_force_left_eV_per_angstrom": 0.32, "dopants": {"Ra": {"effective_coordination_number": 5.46, "oxygen_bond_angstrom": 2.777, "share_of_its_oxygens_on_Si": 0.53, "share_of_its_oxygens_on_Hf": 0.5}}, "Si_O_Si_bridges": 43, "oxygens_on_one_Si": 10, "O_O_bonds": 0}, "structure_from_the_learned_potentials": {"cell_angstrom": [10.5, 10.5, 30.0], "elements": "Si O O O O O O O O O Si Si O Si O O O O O Si O O Si Si Si O O Si O O O O O Si Si Si Si O O O Si O Si O O Si O Si O O O O O O O Si Si O O Si O Si Si O O Si O O O O O Si Hf Hf O Hf Hf O O O Hf O Hf O O O O O O O O O O O Hf Hf O O O O O O O O O O O Hf O O O Hf O Hf Hf O Hf O O Hf O Hf Hf O O Hf O O Hf O O Hf Hf O Hf O O O Hf O Hf O O Hf O O O O Ra Ra Ra Ra Ra Ra O O O Ra Ra O", "tags": "0100100000001111101000011001101000111101010101101010101100100110000111101112121222122222222111221122211212211212121112121222111221112121111212211111111111111111", "positions_angstrom": [[1.001, 0.464, 6.246], [0.751, 9.542, 10.193], [0.733, 9.462, 5.62], [10.414, 1.648, 5.905], [9.318, 6.64, 15.117], [9.079, 9.995, 8.584], [3.467, 5.588, 7.459], [7.79, 6.24, 5.258], [2.524, 7.428, 5.633], [0.857, 7.606, 7.571], [3.625, 1.691, 6.71], [9.263, 5.832, 5.841], [8.642, 0.785, 12.278], [5.77, 8.512, 10.763], [4.584, 1.114, 12.932], [6.852, 4.833, 12.196], [3.248, 5.846, 11.8], [1.061, 4.887, 7.808], [10.214, 5.22, 17.156], [0.24, 6.236, 8.201], [2.949, 3.075, 7.197], [9.174, 3.035, 7.938], [0.988, 7.881, 5.969], [8.177, 4.663, 11.412], [2.712, 4.434, 11.183], [4.939, 6.402, 5.31], [7.831, 2.153, 5.88], [1.655, 9.747, 11.545], [0.273, 6.408, 9.804], [4.55, 7.909, 7.39], [4.687, 1.676, 10.265], [6.599, 3.22, 7.938], [0.977, 0.293, 7.852], [2.572, 4.368, 8.071], [8.883, 1.781, 11.068], [0.013, 0.067, 9.149], [0.262, 5.877, 11.312], [7.349, 9.063, 10.446], [10.41, 6.859, 5.248], [5.657, 7.228, 9.744], [3.802, 6.824, 6.425], [7.712, 2.191, 10.025], [9.294, 2.764, 6.314], [8.105, 4.728, 9.774], [5.089, 1.95, 6.042], [2.558, 7.181, 12.508], [2.948, 4.212, 9.625], [7.906, 3.385, 8.915], [2.454, 0.691, 11.406], [3.947, 0.714, 7.943], [5.777, 8.354, 12.339], [9.305, 6.053, 7.465], [10.182, 1.359, 10.13], [6.349, 5.993, 7.42], [1.088, 4.476, 11.468], [3.817, 1.59, 11.634], [7.565, 9.588, 8.914], [6.233, 4.165, 5.483], [9.085, 3.286, 11.797], [6.339, 5.727, 5.813], [6.504, 0.295, 8.688], [4.964, 0.466, 9.188], [8.917, 5.376, 16.056], [2.498, 0.951, 5.798], [7.126, 8.416, 7.895], [6.422, 2.822, 6.351], [9.533, 4.225, 5.589], [9.24, 5.848, 11.817], [2.782, 8.542, 11.639], [3.283, 3.143, 11.979], [4.743, 9.623, 10.097], [5.906, 7.376, 8.125], [1.838, 2.4, 20.6], [9.035, 2.455, 20.664], [5.368, 2.334, 18.479], [8.814, 6.901, 24.323], [5.284, 6.311, 21.041], [1.81, 8.156, 22.738], [1.506, 8.902, 18.887], [1.814, 0.181, 22.933], [3.563, 9.568, 23.222], [5.313, 8.156, 22.74], [7.378, 5.54, 18.996], [0.066, 5.752, 24.746], [3.563, 2.945, 24.693], [8.813, 5.429, 22.937], [0.063, 8.191, 24.695], [5.312, 2.905, 22.737], [7.059, 2.944, 24.693], [7.062, 8.194, 24.698], [3.564, 0.505, 24.747], [6.756, 7.226, 20.009], [3.329, 9.432, 21.16], [10.126, 2.009, 18.808], [3.563, 4.316, 23.222], [0.063, 9.566, 23.225], [1.443, 6.195, 19.786], [3.785, 2.016, 20.757], [0.064, 2.943, 24.691], [7.062, 0.504, 24.752], [1.814, 2.906, 22.737], [7.105, 1.972, 20.511], [8.58, 3.938, 19.195], [3.564, 5.754, 24.749], [3.852, 4.655, 21.072], [8.812, 8.156, 22.74], [5.315, 0.18, 22.933], [0.195, 10.396, 19.366], [8.884, 9.576, 19.028], [5.312, 5.43, 22.934], [2.886, 6.177, 17.207], [7.063, 9.566, 23.227], [4.717, 3.49, 15.531], [1.815, 6.901, 24.32], [5.403, 3.118, 20.423], [1.912, 3.718, 18.866], [1.362, 1.739, 17.347], [8.812, 0.18, 22.938], [3.04, 0.942, 16.518], [5.314, 1.651, 24.32], [7.144, 9.502, 21.182], [8.813, 1.652, 24.322], [5.313, 6.901, 24.323], [7.062, 5.755, 24.747], [0.112, 1.189, 21.062], [4.722, 1.94, 16.658], [5.305, 5.073, 19.092], [0.064, 0.504, 24.747], [1.814, 1.653, 24.32], [0.097, 3.902, 20.985], [0.235, 0.154, 17.117], [1.987, 8.081, 20.61], [7.062, 4.317, 23.222], [0.059, 8.998, 21.025], [0.064, 4.317, 23.221], [8.561, 3.938, 15.376], [6.746, 4.707, 21.086], [2.008, 0.987, 19.192], [8.569, 8.325, 20.541], [1.816, 5.431, 22.93], [10.487, 4.94, 19.153], [3.559, 8.195, 24.692], [8.812, 2.906, 22.738], [3.198, 5.43, 18.947], [9.18, 6.484, 19.586], [0.975, 2.842, 15.794], [0.809, 9.783, 12.908], [0.934, 6.905, 12.358], [6.564, 2.898, 13.73], [0.529, 1.838, 13.506], [5.146, 10.164, 19.628], [8.634, 8.423, 12.938], [0.776, 8.02, 16.519], [2.561, 4.845, 15.137], [7.641, 5.73, 17.071], [3.799, 7.142, 20.0], [6.021, 0.75, 15.871], [8.219, 1.952, 17.126], [4.499, 9.501, 14.366], [2.931, 7.339, 14.038]]}, "structure_after_r2SCAN": {"cell_angstrom": [10.5, 10.5, 30.0], "elements": "Si O O O O O O O O O Si Si O Si O O O O O Si O O Si Si Si O O Si O O O O O Si Si Si Si O O O Si O Si O O Si O Si O O O O O O O Si Si O O Si O Si Si O O Si O O O O O Si Hf Hf O Hf Hf O O O Hf O Hf O O O O O O O O O O O Hf Hf O O O O O O O O O O O Hf O O O Hf O Hf Hf O Hf O O Hf O Hf Hf O O Hf O O Hf O O Hf Hf O Hf O O O Hf O Hf O O Hf O O O O Ra Ra Ra Ra Ra Ra O O O Ra Ra O", "tags": "0100100000001111101000011001101000111101010101101010101100100110000111101112121222122222222111221122211212211212121112121222111221112121111212211111111111111111", "positions_angstrom": [[1.001, 0.464, 6.246], [0.804, 9.533, 10.186], [0.733, 9.462, 5.62], [10.414, 1.648, 5.905], [10.036, 5.837, 15.177], [9.079, 9.995, 8.584], [3.467, 5.588, 7.459], [7.79, 6.24, 5.258], [2.524, 7.428, 5.633], [0.857, 7.606, 7.571], [3.625, 1.691, 6.71], [9.263, 5.832, 5.841], [8.607, 0.774, 12.203], [5.802, 8.482, 10.761], [4.661, 1.192, 12.912], [6.796, 4.626, 12.26], [3.162, 5.853, 11.781], [1.061, 4.887, 7.808], [10.884, 4.397, 17.205], [0.24, 6.236, 8.201], [2.949, 3.075, 7.197], [9.174, 3.035, 7.938], [0.988, 7.881, 5.969], [8.104, 4.623, 11.432], [2.634, 4.441, 11.179], [4.939, 6.402, 5.31], [7.831, 2.153, 5.88], [1.647, 9.787, 11.59], [0.212, 6.416, 9.791], [4.55, 7.909, 7.39], [4.649, 1.686, 10.246], [6.599, 3.22, 7.938], [0.977, 0.293, 7.852], [2.572, 4.368, 8.071], [8.909, 1.788, 11.022], [0.03, 0.046, 9.162], [0.168, 5.89, 11.31], [7.374, 9.041, 10.432], [10.41, 6.859, 5.248], [5.66, 7.209, 9.728], [3.802, 6.824, 6.425], [7.74, 2.154, 9.974], [9.294, 2.764, 6.314], [8.028, 4.719, 9.786], [5.089, 1.95, 6.042], [2.46, 7.142, 12.572], [2.917, 4.203, 9.625], [7.906, 3.385, 8.915], [2.475, 0.698, 11.427], [3.947, 0.714, 7.943], [5.82, 8.276, 12.318], [9.305, 6.053, 7.465], [10.218, 1.357, 10.109], [6.349, 5.993, 7.42], [1.007, 4.492, 11.438], [3.818, 1.619, 11.649], [7.565, 9.588, 8.914], [6.233, 4.165, 5.483], [9.093, 3.281, 11.746], [6.339, 5.727, 5.813], [6.504, 0.295, 8.688], [4.96, 0.458, 9.207], [9.622, 4.586, 16.081], [2.498, 0.951, 5.798], [7.126, 8.416, 7.895], [6.422, 2.822, 6.351], [9.533, 4.225, 5.589], [9.138, 5.855, 11.797], [2.757, 8.578, 11.837], [3.183, 3.149, 11.99], [4.769, 9.602, 10.102], [5.906, 7.376, 8.125], [2.558, 1.649, 20.584], [9.745, 1.7, 20.669], [6.234, 1.579, 18.524], [9.527, 6.119, 24.331], [5.976, 5.549, 21.042], [2.523, 7.373, 22.746], [2.213, 8.179, 18.897], [2.526, -0.602, 22.941], [4.276, 8.785, 23.23], [6.025, 7.373, 22.748], [8.072, 4.772, 18.983], [0.779, 4.969, 24.754], [4.275, 2.162, 24.701], [9.526, 4.646, 22.944], [0.776, 7.409, 24.703], [6.024, 2.122, 22.745], [7.772, 2.161, 24.7], [7.775, 7.411, 24.706], [4.277, -0.278, 24.755], [7.451, 6.464, 20.014], [4.029, 8.665, 21.184], [10.837, 1.316, 18.842], [4.276, 3.534, 23.23], [0.776, 8.784, 23.232], [2.133, 5.448, 19.796], [4.503, 1.253, 20.744], [0.776, 2.16, 24.699], [7.775, -0.278, 24.759], [2.526, 2.124, 22.745], [7.823, 1.193, 20.607], [9.257, 3.184, 19.238], [4.276, 4.971, 24.757], [4.559, 3.88, 21.106], [9.525, 7.373, 22.748], [6.028, -0.603, 22.94], [0.916, 9.677, 19.329], [9.597, 8.804, 19.002], [6.025, 4.648, 22.941], [3.528, 5.476, 17.231], [7.775, 8.784, 23.234], [5.267, 3.036, 15.814], [2.527, 6.118, 24.328], [6.127, 2.344, 20.442], [2.618, 2.982, 18.862], [2.063, 1.086, 17.298], [9.525, -0.603, 22.945], [3.777, 0.299, 16.595], [6.026, 0.869, 24.328], [7.884, 8.721, 21.204], [9.526, 0.869, 24.33], [6.025, 6.119, 24.33], [7.774, 4.972, 24.754], [0.828, 0.428, 21.06], [5.4, 1.383, 16.75], [5.993, 4.326, 19.113], [0.776, -0.279, 24.755], [2.527, 0.87, 24.328], [0.804, 3.149, 21.016], [0.905, -0.488, 17.099], [2.684, 7.338, 20.594], [7.774, 3.534, 23.23], [0.759, 8.259, 21.032], [0.777, 3.534, 23.229], [9.301, 3.166, 15.335], [7.45, 3.944, 21.107], [2.7, 0.279, 19.16], [9.294, 7.563, 20.52], [2.528, 4.648, 22.938], [11.182, 4.173, 19.167], [4.272, 7.412, 24.7], [9.525, 2.123, 22.746], [3.88, 4.708, 18.916], [9.867, 5.718, 19.583], [1.792, 2.21, 15.736], [0.687, 9.897, 12.859], [0.839, 6.962, 12.305], [6.93, 2.545, 13.771], [0.558, 2.057, 13.501], [5.892, 9.402, 19.71], [8.781, 8.549, 12.842], [1.304, 7.24, 16.574], [3.265, 4.344, 14.984], [8.314, 4.913, 17.058], [4.497, 6.383, 20.012], [6.634, 0.367, 15.65], [8.903, 1.133, 17.142], [4.464, 9.427, 14.254], [2.849, 7.135, 14.11]]}, "run_times": ["melt and quench of 2 cells with the learned potential PET-MAD, 64 runs (160 atoms): 1,939 to 7,159 s each on 4 vCPUs (AMD EPYC, Intel Xeon).", "r²SCAN relaxation, 127 runs (160 atoms): 325 to 2,593 s each on 16 vCPUs (AMD EPYC, Intel Xeon).", "HSE06 single point, 4 runs (160 atoms): 514 to 801 s each on 16 vCPUs (AMD EPYC, Intel Xeon)."]}